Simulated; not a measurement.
{"formula": "Pb4ZrTi3O12", "space_group": "I4mm", "property": "dielectric response", "method": {"name": "r²SCAN perturbation theory, at 0 K", "program": "dft", "known_error": "In our tests of r²SCAN on salts of Pb or Bi, without spin–orbit coupling, the static permittivity was typically 17% from the measured one and up to 68% (12 crystals), and no electronic permittivity under 10 was compared with a measurement."}, "notes": ["r²SCAN can greatly overstate the polar distortion of a salt of Pb or Bi, and the frequencies and the static permittivity may then be well off.", "The indices and the reflectance, at normal incidence, hold well below the gap and above the vibrations, and the polarisability is by Clausius and Mossotti's relation. A single permittivity is a mean over directions, and the single index and the reflectance follow from the mean electronic permittivity. The principal indices are listed lowest first, and the birefringence is their spread.", "Tensors have x along a and y in the plane of a and b, and a Born tensor is that of the atom at its site's listed position, with a row for each direction of the field. An element's sites are numbered in the structure's order.", "The listed frequencies are harmonic, at Γ and transverse, with each degenerate set given once. Stability away from Γ wasn't calculated.", "The static permittivity is for a cell that keeps its shape, so it leaves out any part from a piezoelectric strain.", "The remaining notes are on the crystal's structure and ground state.", "The gap in r²SCAN is typically 20 to 30% too narrow, by our tests."], "structure": {"cell": {"a": 7.869, "c": 8.669}, "sites": [["Pb", "8c", 0.241, 0.241, 0], ["Zr", "2a", 0, 0, 0.2853], ["Ti", "2a", 0, 0, 0.7703], ["Ti", "4b", 0, 0.5, 0.2744], ["O", "2a", 0, 0, 0.0594], ["O", "2a", 0, 0, 0.5675], ["O", "4b", 0, 0.5, 0.0734], ["O", "8d", 0.2482, 0, 0.8185], ["O", "8d", 0.2601, 0, 0.3261]], "relaxed_in": "r²SCAN", "starting_structure": "an ordered model of a disordered alloy, made by putting other elements into a structure from the Materials Project or the Crystallography Open Database and relaxing it with the learned potential PET-OMat"}, "values": {"static_permittivity": 72.6, "electronic_permittivity": 5.93, "ionic_permittivity": 66.7, "refractive_index": 2.43, "principal_refractive_indices": [2.389, 2.456, 2.456], "birefringence": 0.067, "reflectance_below_the_gap": 0.174, "electronic_polarisability_Å3_per_formula_unit": 39.8, "static_permittivity_tensor": [[99.0, 0, 0], [0, 99.0, 0], [0, 0, 19.7]], "electronic_permittivity_tensor": [[6.03, 0, 0], [0, 6.03, 0], [0, 0, 5.71]], "born_charges_e": [{"site": "Pb", "mean": 3.52, "tensor": [[3.7, 0.02, 0.04], [0.02, 3.7, 0.04], [0.08, 0.08, 3.17]]}, {"site": "Zr", "mean": 5.9, "tensor": [[5.97, 0, 0], [0, 5.97, 0], [0, 0, 5.77]]}, {"site": "Ti1", "mean": 5.39, "tensor": [[5.55, 0, 0], [0, 5.55, 0], [0, 0, 5.07]]}, {"site": "Ti2", "mean": 5.32, "tensor": [[5.64, 0, 0], [0, 5.38, 0], [0, 0, 4.93]]}, {"site": "O1", "mean": -2.97, "tensor": [[-2.49, 0, 0], [0, -2.49, 0], [0, 0, -3.91]]}, {"site": "O2", "mean": -2.8, "tensor": [[-1.9, 0, 0], [0, -1.9, 0], [0, 0, -4.59]]}, {"site": "O3", "mean": -2.66, "tensor": [[-1.82, 0, 0], [0, -2.02, 0], [0, 0, -4.12]]}, {"site": "O4", "mean": -3.08, "tensor": [[-4.61, 0, 0.04], [0, -2.56, 0], [-0.02, 0, -2.08]]}, {"site": "O5", "mean": -3.16, "tensor": [[-4.65, 0, 0.05], [0, -2.73, 0], [0.14, 0, -2.09]]}], "infrared_active_frequencies_cm-1": [59, 60, 69, 77, 106, 155, 159, 185, 195, 207, 227, 259, 274, 286, 299, 320, 372, 387, 415, 418, 452, 534, 560, 612, 713, 760, 798], "permittivity_that_each_adds": [0.13, 0.24, 5.58, 36.9, 0.02, 3.66, 1.6, 0.78, 0.21, 13.7, 0.09, 0.0, 0.42, 0.01, 0.02, 0.05, 1.32, 0.04, 0.13, 0.03, 0.06, 1.05, 0.06, 0.13, 0.36, 0.0, 0.03], "other_optical_frequencies_cm-1": [49, 58, 62, 79, 118, 168, 287, 316, 322, 346, 450, 467, 647, 830], "highest_polar_longitudinal_frequency_cm-1": 835}, "measured": ["Measured on PbZr0.25Ti0.75O3 (alloy, tetragonal perovskite, P4mm): static permittivity 300 (at 1 kHz, sputtered film on Pt/Ti/Si)."], "ground_state": {"method": "r²SCAN", "program": "dft", "energy_above_hull_meV_per_atom": 17, "magnetic_order": "none"}, "notes_on_the_results": {"notes": ["Of the 66.7 that the ions add to the mean permittivity, 36.9 comes from the vibration at 77 cm⁻¹ (kinetic energy 48% O and 33% Pb), 13.7 from that at 207 cm⁻¹ (45% O, 37% Zr and 16% Ti) and 5.58 from that at 69 cm⁻¹ (89% Pb). The lowest vibration that adds 0.1 or more is at 59 cm⁻¹ (92% Pb), and adds 0.13. The polar vibrations' mean frequency, weighted by what each adds and taken over inverse squares, is 91 cm⁻¹.", "The lowest optical vibration's kinetic energy is 100% Pb, and the highest one's 82% O and 17% Ti."]}, "run_times": {"this_property": ["r²SCAN DFPT Γ-point phonons, permittivity and Born charges with their ground state (20 atoms, 75 k-points, 75-point k-mesh for the density and further k-points of its own for the field's response): 69 s on 16 vCPUs (AMD EPYC).", "r²SCAN DFPT Γ-point phonons with their ground state (20 atoms, 6×6×6 k-mesh): 2.3 min on 16 vCPUs (AMD EPYC).", "Together these used 56 vCPU-minutes."]}}